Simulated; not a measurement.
{"formula": "Ca5Sn2As6", "space_group": "Pbam", "property": "point defect", "of": {"defect": "Li on Ca's site", "site": ["Ca", "4g", 0.1234, 0.2396, 0]}, "method": {"name": "DD-RSH-CAM supercell at one k-point, with the atoms held where r²SCAN+rVV10 left them after a search in PBEsol, and corrected for its size", "program": "VASP 6.6.1, with our DFT code for the band gap and the permittivities, and pydefect 0.10.1 for the correction", "known_error": "Four deep acceptors' levels were 0.4 to 1.2 eV deeper than measured."}, "notes": ["Only the nearest neighbours are listed, so longer bonds may be left out.", "A shallow level's depth isn't the hybrid's own, since the model takes its mass and permittivity from the study in r²SCAN."], "caution": "Some of these results are doubtful; see the notes after them.", "structure": {"cell": {"a": 11.806, "b": 13.577, "c": 4.124}, "sites": [["Ca", "2a", 0, 0, 0], ["Ca", "4g", 0.1234, 0.2396, 0], ["Ca", "4g", 0.128, 0.5656, 0], ["Sn", "4h", 0.2141, 0.8927, 0.5], ["As", "4g", 0.1259, 0.7982, 0], ["As", "4h", 0.0674, 0.3877, 0.5], ["As", "4h", 0.1693, 0.0808, 0.5]], "relaxed_in": "r²SCAN+rVV10", "starting_structure": "a calculated one from the Materials Project"}, "values": {"host_band_gap_eV": 0.84, "stable_charges": [0, -1], "transition_levels": [{"charges": "0/-1", "above_valence_band_eV": 0.01, "below_conduction_band_eV": 0.82, "kind": "shallow acceptor"}]}, "ground_state": {"method": "r²SCAN+rVV10", "program": "our DFT code", "energy_above_hull_meV_per_atom": 0, "magnetic_order": "none"}, "notes_on_the_results": {"notes": ["Charges from +1 to −1 were calculated, in a supercell of 78 atoms whose images lie 11.8 Å apart. There, at one mean-value k-point, away from Γ, VASP relaxed ten defect structures with PBEsol, and then, with r²SCAN+rVV10, the best at each charge that the defect held. A relaxation stops, often at its first step in the second functional, once it is predicted to gain under 4 meV more in the first or 8 meV in the second, and that gain is counted. One that runs out of steps may have up to 50 meV left. The size correction (after Kumagai and Oba) uses a static permittivity of 18 to 21 by axis. Of three sites it is on the one that is lowest at a charge of −1, by 0.07 and 0.12 eV in PBEsol. Its other charges were started only there, and on another site its levels may differ.", "VASP then ran DD-RSH-CAM on two of the defect's structures and on the perfect cell, with the atoms held. Those are the states that were stable in r²SCAN or might become so, and the hybrid hasn't tested any other charge. The valence-band top is the perfect cell's highest level, moved by r²SCAN's step from its k-point to the true top, and the gap of 0.8 eV is DD-RSH-CAM's by our DFT code. These values leave out spin–orbit coupling, which hardly changes the ground state's gap. DD-RSH-CAM's share of exact exchange falls from 100% at short range to 9% at long range, which is the inverse of the crystal's electronic permittivity, and is half way between at 0.4 Å.", "As the Fermi level rises through the gap, the defect's charge goes from 0 to −1. (0/−1) is shallow: no deeper state of its hole was found, and a hydrogen-like model with a calculated band mass of 0.36 free-electron masses binds it by roughly 0.013 eV. No positive state was found to be stable in the gap.", "Counting from the valence-band top, the study from r²SCAN+rVV10's energies, in HSE06's gap of 0.8 eV, has (0/−1) shallow, about 0.013 eV from the valence-band top by a hydrogen-like model.", "At a charge of −1, it has 6 As at 2.86 to 3.10 Å, 2 Sn at 3.42 Å and 1 Ca at 3.51 Å, where Ca had 6 As at 2.96 to 3.06 Å, 2 Sn at 3.50 Å and 1 Ca at 3.56 Å.", "In DD-RSH-CAM some of the charge is in a band at a charge of 0, so that state is left out.", "These further numbers aren't settled. A state at a charge of 0 isn't counted, since some of the charge is in a band. If it is counted, then by DD-RSH-CAM's own states, at 0 and −1, (0/−1) lies 0.04 eV above the valence-band top. The energy of so spread a hole depends on the cell. At its one k-point, the perfect crystal's highest filled level lies 0.25 eV below the valence-band top, and the hole gains up to 0.13 eV by exchange with itself.", "The remaining notes are on the crystal's structure and ground state.", "At its size, the gap in r²SCAN+rVV10 is typically 20 to 40% too narrow, by our tests, and can be under half the real one."]}, "run_times": {"this_property": ["Our DFT code, r²SCAN DFPT permittivity and Born charges with their ground state (26 atoms, 72 k-points, further k-points of its own for the field's response): 5.9 min on 16 vCPUs (AMD EPYC).", "Our DFT code, RPA@r²SCAN dielectric matrix at one q-point with its ground state (26 atoms, 2 k-points, 2,757 empty bands, 100 eV screening cutoff): 3.1 min on 16 vCPUs (AMD EPYC).", "Our DFT code, DD-RSH-CAM single point (26 atoms, 24 k-points): 7.7 min on 32 vCPUs (Intel Xeon).", "Our DFT code, DD-RSH-CAM's screened stand-in single point with band energies (26 atoms, 24 k-points, bands at 7 k-points): 5.8 min on 32 vCPUs (AMD EPYC).", "Our DFT code, r²SCAN single point (26 atoms, 20 k-points): 49 s on 4 vCPUs (AMD EPYC).", "Our DFT code, r²SCAN single point (26 atoms, 72 k-points): 22 s on 16 vCPUs (AMD EPYC).", "Our DFT code, r²SCAN single point with band energies, 2 runs (26 atoms, 40 k-points): 20 s (bands at 21 k-points) and 45 s (bands at 75 k-points) on 16 vCPUs (AMD EPYC).", "Our DFT code, HSE06 single point with band energies (26 atoms, 24 k-points, bands at 7 k-points): 7.2 min on 32 vCPUs (AMD EPYC).", "Our DFT code, r²SCAN single point with band energies (26 atoms, 32 k-points, bands at 4 k-points): 47 s on 4 vCPUs (AMD EPYC).", "Our DFT code, r²SCAN DFPT Γ-point phonons, permittivity and Born charges with their ground state (26 atoms, 72 k-points, further k-points of its own for the field's response): 9.7 min on 16 vCPUs (AMD EPYC).", "pydefect, finite-size charge corrections, 10 runs: 2 to 3 s each on 4 vCPUs, summing to 21 s.", "Its runs, timed or not, include those on the perfect crystal, and the semilocal search for the defect's structures."]}}